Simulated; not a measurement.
{"formula": "Cs2TiF5", "space_group": "Pmmm", "property": "electric field gradients and quadrupole couplings", "method": {"name": "r²SCAN+U (U = 1.4 eV on Ti)", "program": "dft", "known_error": "In our tests on 74 crystals, none a known magnet or with a U, 83 quadrupole couplings lay typically 10% from the measured ones, but small ones can be far off, and in four salts with nearly degenerate d orbitals Fe's Mössbauer splittings were mostly 1.6 to 3 times too large."}, "notes": ["The gradients are for atoms at rest. Vzz is the tensor's principal value of largest size. A coupling is the size of eQVzz/h, for the isotope's tabulated quadrupole moment Q (Stone, IAEA, INDC(NDS)-0833, 2021). A site's number counts its element's sites in the structure's order.", "The gradients are those of the magnetic state, whose order, uneven filling of the orbitals or slight distortion can give a site a gradient or an asymmetry that the structure's symmetry forbids. Where it makes a site's atoms differ, the largest is given. An NQR line leaves out the hyperfine field of that order, which would split it.", "The remaining notes are on the crystal's structure and ground state.", "In our tests on five chlorides and bromides, the gap in r²SCAN with a U was up to 1.5 eV too narrow. We have tested no fluoride, whose gap may be several eV too narrow.", "r²SCAN+U can choose the wrong magnetic order, or give one to a crystal that really has none.", "A U can give moments to a compound with one d electron that really has none, as it does the metal SrVO₃, and VO₂, whose ions really pair.", "With a U, an order of the d orbitals can distort a crystal far more than it really does."], "caution": "The crystal's structure or ground state is in some doubt; see the notes after the results.", "structure": {"cell": {"a": 4.1, "b": 6.528, "c": 6.689}, "sites": [["Cs", "1a", 0, 0, 0], ["Cs", "1g", 0, 0.5, 0.5], ["Ti", "1d", 0.5, 0, 0.5], ["F", "1c", 0, 0, 0.5], ["F", "4v", 0.5, 0.2069, 0.289]], "relaxed_in": "r²SCAN+U (U = 1.4 eV on Ti)", "starting_structure": "a calculated one, made by putting other elements into a structure from the Materials Project or the Crystallography Open Database and relaxing it with the learned potential PET-OMat"}, "values": {"sites": {"Cs1": {"Vzz_1e21_V_per_m2": 7.35, "asymmetry": 0.28, "isotope": "133Cs", "quadrupole_coupling_size_MHz": 0.61, "highest_NQR_line_MHz": 0.13}, "Cs2": {"Vzz_1e21_V_per_m2": 6.85, "asymmetry": 0.53, "isotope": "133Cs", "quadrupole_coupling_size_MHz": 0.568, "highest_NQR_line_MHz": 0.118}, "Ti": {"Vzz_1e21_V_per_m2": -7.41, "asymmetry": 0.8, "Vzz_axis": "along b", "isotope": "49Ti", "quadrupole_coupling_size_MHz": 44.2, "highest_NQR_line_MHz": 8.83}, "F1": {"Vzz_1e21_V_per_m2": 7.73, "asymmetry": 0.4}, "F2": {"Vzz_1e21_V_per_m2": 3.45, "asymmetry": 0.22}}}, "ground_state": {"method": "r²SCAN+U", "program": "dft", "energy_above_hull_meV_per_atom": 0, "magnetic_order": "antiferromagnetic"}, "notes_on_the_results": {"notes": ["The remaining notes are on the crystal's structure and ground state.", "The crystal's relaxation began in space group P4/mmm with 8 atoms in the primitive cell, and didn't keep that symmetry.", "The electrons with a U may settle in several states, and this is the lowest that a search found in this cell."]}, "run_times": {"this_property": ["r²SCAN+U single point with electric field gradients (16 atoms, 120 k-points, spin-polarised): 15 s on 16 vCPUs (Intel Xeon)."]}}